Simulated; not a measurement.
{"formula": "C12H12CuN10O2", "space_group": "P2_1/c", "property": "Bader charges", "method": {"name": "r²SCAN+rVV10, with Bader's analysis of the density", "program": "our DFT code", "known_error": "In our tests on over 100 crystals, our DFT code's and VASP's mean charges of an element differed by 0.01 e in the median, and by about 0.3 e at most, in perchlorates, where our DFT code's match a calculation with all the electrons."}, "notes": ["Sites are numbered by element in the order of the structure's list, and are given only where an element's atoms differ by 0.05 e or more.", "A Bader charge is not an oxidation state: in a salt it's usually smaller, and in an alloy it also counts how the atoms share the space.", "Our own script averages the atoms' charges, and gives any maximum of the density on a bond between two like atoms of a non-metal or metalloid to those atoms.", "The remaining notes are on the crystal's structure and ground state.", "r²SCAN binds monovalent Cu in oxides too weakly against divalent Cu and the metal, by about 0.1 eV for each Cu atom in our test against measurement. So it makes Cu₂O unstable against CuO and Cu, though the real one is stable.", "Without a U, the gap in r²SCAN+rVV10 of a compound with moments on an open d shell can be several times too narrow.", "r²SCAN+rVV10 can choose the wrong magnetic order, or give one to a crystal that really has none."], "caution": "The crystal's structure or ground state is in some doubt; see the notes after the results.", "structure": {"cell": {"a": 7.846, "b": 12.56, "c": 7.289, "beta": 99.82}, "sites": [["Cu", "2a", 0, 0, 0], ["C", "4e", 0.0579, 0.2173, 0.9573], ["C", "4e", 0.2043, 0.1695, 0.8916], ["C", "4e", 0.3179, 0.0081, 0.8188], ["C", "4e", 0.3368, 0.2259, 0.8318], ["C", "4e", 0.4524, 0.0588, 0.7527], ["C", "4e", 0.4633, 0.1691, 0.7616], ["O", "4e", 0.1735, 0.0177, 0.3044], ["N", "4e", 0.0147, 0.1812, 0.4701], ["N", "4e", 0.0621, 0.6539, 0.4897], ["N", "4e", 0.1365, 0.6836, 0.9679], ["N", "4e", 0.1829, 0.7179, 0.4432], ["N", "4e", 0.197, 0.0621, 0.8882], ["H", "4e", 0.113, 0.0676, 0.3752], ["H", "4e", 0.1735, 0.5512, 0.8676], ["H", "4e", 0.3058, 0.5779, 0.3183], ["H", "4e", 0.337, 0.1879, 0.3382], ["H", "4e", 0.4314, 0.7106, 0.7869], ["H", "4e", 0.4504, 0.5122, 0.8002]], "relaxed_in": "r²SCAN+rVV10", "starting_structure": "a measured one from the Crystallography Open Database"}, "values": {"mean_charges_e": {"Cu": 1.19, "C": 0.35, "O": -1.26, "N": -0.62, "H": 0.28}, "charges_of_unlike_sites_e": {"C1": 1.05, "C2": 0.54, "C3": 0.52, "C4": 0.0, "C5": -0.02, "C6": -0.02, "N1": -0.75, "N2": -0.77, "N3": -0.16, "N4": -0.12, "N5": -1.3, "H1": 0.62, "H2": 0.61, "H3": 0.13, "H4": 0.11, "H5": 0.11, "H6": 0.13}, "mean_basin_volumes_Å3": {"Cu": 9.7, "C": 9.8, "O": 18.4, "N": 12.7, "H": 4.7}}, "ground_state": {"method": "r²SCAN+rVV10", "program": "our DFT code", "energy_above_hull_meV_per_atom": 246, "magnetic_order": "ferromagnetic", "kind_of_order_is_decided_in_this_method": false}, "notes_on_the_results": {"notes": ["The remaining notes are on the crystal's structure and ground state.", "The magnetic order is undecided, since the lowest states are too close to rank with confidence. The spins lie 7.3 Å or more apart and hardly couple, so they would be paramagnetic at all but the lowest temperatures."]}, "run_times": {"this_property": ["Our DFT code, r²SCAN+rVV10 single point with Bader charges (74 atoms, 72 k-points, spin-polarised): 4.6 min on 16 vCPUs (Intel Xeon)."]}}